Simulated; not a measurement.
{"formula": "Nb2PdAu", "space_group": "P4/mmm", "property": "orbital make-up of the electronic states", "method": {"name": "r²SCAN, with Löwdin's projections of the states", "program": "our DFT code", "known_error": "In our tests on 61 crystals, our DFT code and VASP agreed within 0.05 eV on a centre and 1 point on a share nine times in ten, but another choice of orbitals often changes a share by 10 to 60% of itself, and typically moves a centre by 0.1 eV, or by 0.3 for an early metal's d and 0.7 for a metal's p."}, "notes": ["Our DFT code projects the states on free atoms' orbitals, made orthogonal by Löwdin's method, and our own script averages over energy, so counts and shares are approximate.", "A shell's centre is the mean energy of the middle 80% of its filled states, over all its element's atoms, and its marks are the means around their 10% and 90% points. Its count includes its share of the bonds, so a formally empty shell has one too.", "Energies are from the Fermi level, and states are counted down to −12 eV, or −17 for Nb 4d. A shell may have gaps between its marks, so its centre is a mean and needn't be a level. Weight in a distant band can pull a mark far out, and the centre too.", "Densities of states are of both spins, and are converged to about 5%, except beside narrow peaks and in dips. Those at the Fermi level are averaged over about 0.1 eV, so beside a steep edge they take in its tail.", "The rest of the states lies in shells that aren't named, such as most elements' outer s, or in no orbital, as between the atoms. Most metals' empty p shells aren't projected on, so their neighbours' counts and shares take in part of that weight.", "These states are calculated without spin–orbit coupling, which would split Au 5d."], "values": {"filled_shells": {"Nb 4d": {"electrons_per_atom": 4.3, "centre_eV": -2.25, "lower_mark_eV": -5.8, "upper_mark_eV": -0.5}, "Pd 4d": {"electrons_per_atom": 9.2, "centre_eV": -3.65, "lower_mark_eV": -5.7, "upper_mark_eV": -1.9}, "Au 5d": {"electrons_per_atom": 9.5, "centre_eV": -5.59, "lower_mark_eV": -6.4, "upper_mark_eV": -3.2}}, "states_at_the_fermi_level_per_eV_per_atom": 0.63, "mean_states_per_eV_per_atom_in_ranges_from_the_fermi_level": {"−1.5 to 0 eV": 0.82, "−0.3 to 0 eV": 0.62, "0 to 0.3 eV": 0.67, "0 to 1.5 eV": 0.72}, "shares_at_the_fermi_level_percent": {"Nb 4d": 70, "Pd 4d": 12, "Au 5d": 6, "the rest": 11}, "states_at_the_fermi_level_per_eV_per_atom_of_its_element": {"Nb 4d": 0.89, "Pd 4d": 0.3, "Au 5d": 0.16}}, "structure": {"cell": {"a": 3.981, "c": 4.205}, "sites": [["Nb", "2e", 0, 0.5, 0.5], ["Pd", "1a", 0, 0, 0], ["Au", "1c", 0.5, 0.5, 0]], "relaxed_in": "r²SCAN", "starting_structure": "a calculated one from the Alexandria database"}, "ground_state": {"method": "r²SCAN", "program": "our DFT code", "energy_above_hull_meV_per_atom": 41, "magnetic_order": "none"}, "notes_on_the_results": {"notes": ["Within 1.5 eV of the Fermi level the density of states, per eV and atom and averaged over about 0.1 eV, is highest (1.10) at the lower end of that range. Within 1.5 eV of the Fermi level it is lowest (0.27) at +1.40 eV."]}, "run_times": {"this_property": ["Our DFT code, r²SCAN single point with density of states (4 atoms, 9×9×9 k-mesh, 4,624-point k-mesh for the density of states): 20 s on 4 vCPUs (AMD EPYC)."]}}